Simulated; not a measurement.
{"formula": "CaAgAsO4", "space_group": "Cmcm", "property": "relaxed structure and formation energy", "method": {"name": "r²SCAN", "program": "dft", "known_error": "On oxides and halides in our tests, it missed measured formation enthalpies by 0.07 eV per atom and volumes by 1% on average. Its competing phases and elements may have used any of our builds. Put on one zero, their energies agreed within 0.13 meV per atom in nine of ten, but about one magnetic run in fifty ended in another state."}, "notes": ["A learned potential took the relaxation's first steps, and DFT finished it. No distortion of lower symmetry was looked for, except any that an order of spins or orbitals brings, so the crystal may be unstable against one.", "The hull is built from a list of measured and predicted phases of these elements, in the same method. Most of those were relaxed by a learned potential and then loosely by DFT, which in a few left the potential's cell as it was.", "In our tests the cohesive energies of 22 transition metals missed by 0.4 eV per atom on average, and a compound carries its elements' errors in proportion.", "A label such as O1 counts that element's sites, in the structure's order.", "The formation energy is relative to fcc Ag, fcc Ca, black As (not its usual form) and O₂ molecules.", "Our list of phases has no other structure of this formula, so none was compared.", "The relaxed crystal is itself among the listed phases, one from the Materials Project.", "r²SCAN puts Cu's and Ag's filled d levels too high, so such a compound's gap is typically 0.8 to 1.5 eV too narrow, and can close."], "structure": {"cell": {"a": 5.834, "b": 9.414, "c": 7.067}, "sites": [["Ag", "4c", 0, 0.3139, 0.25], ["Ca", "4a", 0, 0, 0], ["As", "4c", 0, 0.6531, 0.25], ["O", "8f", 0, 0.2415, 0.5581], ["O", "8g", 0.2337, 0.5437, 0.25]], "relaxed_in": "r²SCAN", "before_relaxation": {"source": "a calculated one from the Materials Project", "space_group": "Cmcm", "cell": {"a": 5.947, "b": 9.527, "c": 7.154}, "sites": [["Ag", "4c", 0, 0.3118, 0.25], ["Ca", "4a", 0, 0, 0], ["As", "4c", 0, 0.6515, 0.25], ["O", "8f", 0, 0.2417, 0.5577], ["O", "8g", 0.2339, 0.5412, 0.25]]}}, "values": {"formation_energy_eV_per_atom": -1.838, "energy_above_hull_meV_per_atom": 0, "cohesive_energy_eV_per_atom": 4.58, "band_gap_eV": 1.91, "gap_is_direct": false, "least_direct_gap_eV": 2.78, "density_g_per_cm3": 4.91, "volume_Å3_per_atom": 13.86, "magnetic_order": "none", "dimensions_of_bonding": 3, "is_polar": false, "nearest_neighbours_Å": {"As–O": 1.68, "Ag–O": 2.28, "Ca–O": 2.31}, "neighbours": {"Ag": "6 O (2 at 2.28, 2 at 2.56 and 2 at 2.98 Å, the nearest two 145° apart) [4 more O at 3.26 Å]", "Ca": "6 O (2 at 2.31 and 4 at 2.39 Å) [CaO₆ octahedron, angles 81 to 99°]", "As": "4 O (2 at 1.68 and 2 at 1.71 Å) [AsO₄ tetrahedron]", "O1": "1 As at 1.68 Å, 1 Ag at 2.28 Å and 1 Ca at 2.31 Å", "O2": "1 As at 1.71 Å, 2 Ca at 2.39 Å and 2 Ag at 2.56 and 2.98 Å"}, "shortest_distances_of_other_pairs_Å": {"Ag–As": 3.19, "Ag–Ca": 3.44, "Ca–Ca": 3.53}, "lowest_mixture_of_other_formulas": [{"formula": "Ca3(AsO4)2", "space_group": "R3", "share_of_atoms": 0.619, "formation_energy_eV_per_atom": -2.496, "structure_is_from": "the Materials Project"}, {"formula": "Ag3AsO4", "space_group": "C2/c", "share_of_atoms": 0.381, "formation_energy_eV_per_atom": -0.757, "structure_is_by_analogy": true}], "energy_above_that_mixture_meV_per_atom": -5}, "notes_on_the_results": {"notes": ["Through its 6 O, Ag shares faces with 2 Ca, an edge with 1 As, and corners with 4 Ag (Ag–O–Ag 179°), 4 Ca and 4 As. Through its 6 O, Ca shares faces with 2 Ag, edges with 2 Ca, and corners with 4 Ag and 6 As. Through its 4 O, As shares an edge with 1 Ag, and corners with 4 Ag and 6 Ca.", "No moments survive from a start with parallel spins.", "The band gap is indirect, from the zone-boundary point k = (0, 1, 0.5) to Γ. The least direct gap lies at Γ. Here k is in the reciprocal axes of the conventional cell."]}, "run_times": {"relaxation_and_ground_state": ["The learned potential PET-MAD, first guess at the structure, which DFT may not use (14 atoms): 14 s on 4 vCPUs (Intel Xeon).", "r²SCAN single point, 2 runs (14 atoms): 8 s (192 k-points) and 9 s (48 k-points, spin-polarised) on 4 vCPUs (AMD EPYC 9R45).", "r²SCAN relaxation (14 atoms, 48 k-points, 5 steps): 9 s on 4 vCPUs (AMD EPYC 9R45).", "r²SCAN single point with band energies, 2 runs (14 atoms, 48 k-points): 7 s (bands at 22 k-points) and 26 s (bands at 77 k-points) on 4 vCPUs (Intel Xeon).", "Together these used 4.9 vCPU-minutes."]}}